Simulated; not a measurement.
{"formula": "Ti3Ni2Pd", "space_group": "P4/mmm", "property": "orbital make-up of the electronic states", "method": {"name": "r²SCAN, with Löwdin's projections of the states", "program": "our DFT code", "known_error": "In our tests on 61 crystals, our DFT code and VASP agreed within 0.05 eV on a centre and 1 point on a share nine times in ten, but another choice of orbitals often changes a share by 10 to 60% of itself, and typically moves a centre by 0.1 eV, or by 0.3 for an early metal's d and 0.7 for a metal's p."}, "notes": ["Our DFT code projects the states on free atoms' orbitals, made orthogonal by Löwdin's method, and our own script averages over energy, so counts and shares are approximate.", "A shell's centre is the mean energy of the middle 80% of its filled states, over all its element's atoms, and its marks are the means around their 10% and 90% points. Its count includes its share of the bonds, so a formally empty shell has one too.", "Energies are from the Fermi level, and states are counted down to −12 eV, or −17 for Ti 3d. A shell may have gaps between its marks, so its centre is a mean and needn't be a level. Weight in a distant band can pull a mark far out, and the centre too.", "Densities of states are of both spins, and are converged to about 5%, except beside narrow peaks and in dips. Those at the Fermi level are averaged over about 0.1 eV, so beside a steep edge they take in its tail.", "The rest of the states lies in shells that aren't named, such as most elements' outer s, or in no orbital, as between the atoms. Most metals' empty p shells aren't projected on, so their neighbours' counts and shares take in part of that weight.", "The remaining notes are on the crystal's structure and ground state.", "r²SCAN can give a metal moments that are too large, or that the real one lacks, and can choose the wrong order."], "caution": "The crystal's structure or ground state is in some doubt; see the notes after the results.", "values": {"filled_shells": {"Ti 3d": {"electrons_per_atom": 2.9, "centre_eV": -2.12, "lower_mark_eV": -4.4, "upper_mark_eV": -0.3}, "Ni 3d": {"electrons_per_atom": 8.8, "centre_eV": -2.57, "lower_mark_eV": -3.7, "upper_mark_eV": -1.3}, "Pd 4d": {"electrons_per_atom": 9.2, "centre_eV": -3.82, "lower_mark_eV": -4.9, "upper_mark_eV": -2.3}}, "states_at_the_fermi_level_per_eV_per_atom": 0.79, "mean_states_per_eV_per_atom_in_ranges_from_the_fermi_level": {"−1.5 to 0 eV": 0.76, "−0.3 to 0 eV": 0.97, "0 to 0.3 eV": 0.87, "0 to 1.5 eV": 1.19}, "shares_at_the_fermi_level_percent": {"Ti 3d": 56, "Ni 3d": 23, "Pd 4d": 6, "the rest": 15}, "states_at_the_fermi_level_per_eV_per_atom_of_its_element": {"Ti 3d": 0.89, "Ni 3d": 0.54, "Pd 4d": 0.27}}, "structure": {"cell": {"a": 2.912, "c": 10.035}, "sites": [["Ti", "1a", 0, 0, 0], ["Ti", "2g", 0, 0, 0.3137], ["Ni", "2h", 0.5, 0.5, 0.1422], ["Pd", "1d", 0.5, 0.5, 0.5]], "relaxed_in": "r²SCAN", "starting_structure": "a calculated one from the Alexandria database"}, "ground_state": {"method": "r²SCAN", "program": "our DFT code", "energy_above_hull_meV_per_atom": 51, "magnetic_order": "antiferromagnetic", "kind_of_order_is_decided_in_this_method": false}, "notes_on_the_results": {"notes": ["Within 1.5 eV of the Fermi level the density of states, per eV and atom and averaged over about 0.1 eV, is highest (1.37) at +0.35 eV. Within 1.5 eV of the Fermi level it is lowest (0.47) at −1.30 eV.", "The remaining notes are on the crystal's structure and ground state.", "The magnetic order is undecided, since the lowest states are too close to rank with confidence."]}, "run_times": {"this_property": ["Our DFT code, r²SCAN single point with density of states (12 atoms, 432 k-points, 1,936-point k-mesh for the density of states, spin-polarised): 39 s on 16 vCPUs (AMD EPYC)."]}}